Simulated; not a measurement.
{"formula": "CsOs2O6", "space_group": "Fd-3m", "property": "relaxed structure and ground state", "method": {"name": "rev-vdW-DF2", "program": "VASP 6.6.1", "in_general": "The crystal is relaxed with density functional theory in VASP, a plane-wave PAW code, using rev-vdW-DF2, a nonlocal van der Waals functional, with spin. DFT starts from a learned potential's guess (PET-MAD or PET-OMat) where that lies near the starting structure, and from the starting structure too where the guess goes far. A few collinear magnetic orders are tried wherever a moment survives, and the relaxation keeps the starting symmetry unless such an order lowers it. All this is at 0 K, for perfectly ordered crystals, without zero-point energy, spin–orbit coupling or a Hubbard U. VASP gives the energies, forces and stresses, and our own optimiser moves the atoms and the cell, with the stress corrected for the finite cutoff."}, "values": {"volume_Å3_per_atom": 14.7, "density_g_per_cm3": 7.65, "formation_energy_eV_per_atom": -1.37, "band_gap_eV": 0.0, "magnetic_order": "none"}, "structure": {"origin_choice": 2, "cell": {"a": 10.191}, "sites": [["Cs", "8a", 0.125, 0.125, 0.125], ["Os", "16d", 0.5, 0.5, 0.5], ["O", "48f", 0.4356, 0.125, 0.125]], "relaxed_in": "rev-vdW-DF2", "starting_structure": "a calculated one from the Materials Project", "before_relaxation": {"space_group": "Fd-3m", "origin_choice": 2, "cell": {"a": 10.191}, "sites": [["Cs", "8a", 0.125, 0.125, 0.125], ["Os", "16d", 0.5, 0.5, 0.5], ["O", "48f", 0.436, 0.125, 0.125]]}}, "notes_on_the_results": {"notes": ["Relaxed CsOs₂O₆: space group Fd-3m, 18 atoms in the primitive cell, 14.70 Å³ per atom, 7.65 g/cm³", "Neighbours: Cs has 18 O (6 at 3.16 and 12 at 3.66 Å). Os has 6 O at 1.92 Å [OsO₆ octahedron]. O has 2 Os at 1.92 Å (140° apart) and 3 Cs (1 at 3.16 and 2 at 3.66 Å). The shortest Os–Os distance is 3.60 Å.", "Formation energy: −1.370 eV per atom, from bcc Cs (space group Im-3m), hcp Os (space group P6_3/mmc) and O₂ molecules.", "Magnetism: no moments. No lower state came from starting with parallel or opposed spins.", "Band gap (rev-vdW-DF2): none, so it is a metal. The density of states at the Fermi level, averaged over about 0.1 eV, is 0.32 per eV per atom."]}, "run_times": {"this_calculation": ["VASP, rev-vdW-DF2 single point, 7 runs: from 31 s (18 atoms, 16 k-points, spin-polarised, light settings) to 5.5 min (36 atoms, 32 k-points, spin-polarised, light settings) on 32 vCPUs (AMD EPYC), summing to 15 min.", "The learned potential PET-OMat, finite-difference Hessian to precondition DFT's relaxation (18 atoms): 9 s on 4 vCPUs (AMD EPYC).", "VASP, rev-vdW-DF2 relaxation (18 atoms, 4×4×4 k-mesh, 3 steps): 1.7 min on 32 vCPUs (Intel Xeon).", "VASP, rev-vdW-DF2 single point with band energies (18 atoms, 6×6×6 k-mesh, bands at 32 k-points): 2.5 min on 32 vCPUs (AMD EPYC).", "Together these used 10 vCPU-hours."]}}